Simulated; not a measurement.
{"title": "Si₂H₆(g) → SiH₃* + SiH₃*, at the two atoms of one dimer (bare Si and bare Si) on otherwise H-covered Si(001)-2×1, with one Ge atom just under the site", "sort": "dissociative adsorption", "process": "epitaxy on Si from the vapour, or its doping, pretreatment or contamination", "equation": "Si₂H₆(g) → SiH₃* + SiH₃*", "surface": "H-covered Si(001)-2×1, with one Ge atom just under the site: rows of dimers, eight to a cell. Each dangling bond bears H, except at the reacting site. The site is the two atoms of one dimer (Si and Si), which are bare. What it costs to uncover a site isn't counted. In the equation, * marks a group on the surface.", "molecules": ["disilane"], "series": [{"series": "dissociative adsorption, as a guest atom changes (reaction: Si₂H₆(g) → SiH₃* + SiH₃*; crystal: Si; face: (001)-2×1; cover of the other sites: H; at the two atoms of one dimer (bare Si and bare Si))", "what_changes": "a guest atom", "here": "with one Ge atom just under the site"}, {"series": "dissociative adsorption, as the reaction changes (crystal: Si; face: (001)-2×1; cover of the other sites: H; a guest atom: with one Ge atom just under the site; at the two atoms of one dimer (bare Si and bare Si))", "what_changes": "the reaction", "here": "Si₂H₆(g) → SiH₃* + SiH₃*"}], "method": {"slab": "The slab has 7 atomic layers, and was built at the bulk's r²SCAN+rVV10 lattice constants. Its lowest two layers are held, as is the underside's ending of H. The top's reconstruction and cover were chosen, and weren't tested against others. For this record DFT relaxed all but the 64 held atoms of the slab's 158 (GeSi₁₁₁H₄₆), in a periodic cell of 15.37 by 15.37 Å at 90° (2.36 nm²) that is 27.5 Å high.", "dft": "Plane-wave PAW DFT in our DFT code, with a cutoff of 510 eV (around which the plane waves fade out), the single k-point (0.25, 0.25), Gaussian smearing of 0.02 eV and a dipole correction. Each gas is one molecule in a box, at the same cutoff. Structures were converged on r²SCAN+rVV10's own forces, to 0.03 eV/Å unless a doubt says otherwise, by our optimiser, in which a learned potential only chooses the next point. Each energy is then a single point with a search for lower electronic states, magnetic ones included. The values in HSE06-D3(BJ), rev-vdW-DF2, RPBE and ωB97M-V are such single points on r²SCAN+rVV10's structures, and not those methods' own minima or saddles. RPBE has no dispersion term, so can put a state that dispersion binds, as it does a large adsorbed molecule, far too high.", "search": "Paths were searched with the potential PET-MAD (PET-MAD-S 1.6, learned from r²SCAN without spin), with D3(BJ) added. From 2 choices of reacting atoms it relaxed 109 poses with the bonds half made, tried to climb from 17 of them to saddles, and drove the bonds from 10 other starts, and found 11 paths, repeats included. 3 of the lowest paths were then tried in DFT. The record gives one that runs downhill from the gas if there is one, and otherwise the lowest, preferring those without side reactions. Each saddle has a negative curvature in DFT, and was followed down on both sides. A lower path, or another reaction altogether, may exist. Any barrier between the gas and the path's start wasn't searched for in DFT.", "clusters": "A value “on a cluster” is the slab's in ωB97M-V, plus the named method's less ωB97M-V's on H18GeSi10, which is cut from each structure around the reacting atoms, with H on its 12 cut bonds. A gas is its own cluster. Those runs are our DFT code's, all-electron and scalar-relativistic, with the functionals in x2c-TZVPPall with added diffuse functions, and with no counterpoise correction. CCSD(T) is on restricted Hartree–Fock orbitals, with a frozen core and frozen natural orbitals, in x2c-TZVPPall, and MP2 adds the step to x2c-QZVPPall with diffuse functions, without extrapolating. Whatever the cluster leaves out, such as most of a molecule's binding by dispersion, stays the hybrid's. As a test of the cut, the change from r²SCAN+rVV10 to ωB97M-V in the barrier differs by 0.04 eV between cluster and slab, or 9% of that value.", "zero_point_terms": "They are harmonic, from the vibrations of 14 atoms at and around the reacting bonds, with all the others held. Each is for r²SCAN+rVV10's own states, and needn't suit a method whose value is between others.", "warnings": "The optimiser's points go through the program's interface for dynamics, which can warn of a trajectory's energy whenever the search jumps to an unrelated structure. A real change of electronic state at a given structure shows against its single point, and is then listed as a doubt."}, "known_errors": ["This sort of step missed our check against measurements. Against 3 measured activation energies of hydrides' and HCl's sticking on Si(001) and Ge(001), with zero-point terms added and the lowest of our mechanisms for each, r²SCAN+rVV10 was off by 0.33 eV on average (98% of their mean size), and too low in each. On the same structures the error was 0.26 eV (77%) in HSE06-D3(BJ), 0.21 eV (62%) in rev-vdW-DF2, 0.19 eV (57%) in RPBE. An apparent activation energy of sticking is only a rough measure of the saddle's energy from the gas.", "In 94 random steps of this kind, a second search with two to four times the tries found a path more than 0.1 eV lower, or one with no barrier, in 6, where barriers averaged 1.0 eV. Six slower ones hadn't ended, and neither search can find a mechanism that wasn't among its routes.", "On our structures, mostly of non-metals, VASP's single points repeated 133 of r²SCAN+rVV10's barriers to 0.008 eV on average (1% of their mean size), and 159 reaction energies to 0.012 eV (1%). A finer k-mesh moved such values by under 0.01 eV on average (under 1%), and by 0.17 eV at most.", "Energies are electronic ones, extrapolated to no smearing, with no zero-point, thermal or entropy terms and no spin–orbit coupling. They hold for this slab and coverage, and the slab's size wasn't varied for this case."], "reacting_bonds": {"site_and_mechanism": "SiH₃ goes to a surface Si atom and SiH₃ to the other", "bonds_to_form": ["Si159–Si12", "Si160–Si11"], "bonds_to_break": ["Si159–Si160"]}, "outcome": "One saddle was found on the path.", "values": [{"quantity": "barrier", "definition": "The energy of the saddle less that of the adsorbed complex. The path itself starts 0.05 eV above the latter, and no barrier between those two was calculated.", "eV": {"r²SCAN+rVV10": 0.46, "CCSD(T) on a cluster": 0.52, "HSE06-D3(BJ)": 0.39, "rev-vdW-DF2": 0.42, "RPBE": 0.7, "ωB97M-V": 0.47}, "agreement": "The slab's 4 methods with dispersion span 0.08 eV, or 17% of r²SCAN+rVV10's value.", "zero_point_term_to_add_eV": {"r²SCAN+rVV10": 0.0}}, {"quantity": "saddle's energy from the gas", "definition": "The energy of the saddle less that of the reactants apart. It's negative where the saddle lies below the gas's level.", "eV": {"r²SCAN+rVV10": 0.01, "CCSD(T) on a cluster": 0.06, "HSE06-D3(BJ)": -0.25, "rev-vdW-DF2": 0.0, "RPBE": 0.85, "ωB97M-V": -0.11}, "agreement": "The slab's 4 methods with dispersion lie on both sides of zero, and span 0.26 eV.", "zero_point_term_to_add_eV": {"r²SCAN+rVV10": 0.03}}, {"quantity": "reverse barrier", "definition": "The energy of the saddle less that of the path's end.", "eV": {"r²SCAN+rVV10": 2.68, "CCSD(T) on a cluster": 2.83, "HSE06-D3(BJ)": 2.61, "rev-vdW-DF2": 2.48, "RPBE": 2.73, "ωB97M-V": 2.69}, "agreement": "The slab's 4 methods with dispersion span 0.21 eV, or 8% of r²SCAN+rVV10's value.", "zero_point_term_to_add_eV": {"r²SCAN+rVV10": -0.01}}, {"quantity": "largest rise", "definition": "Each method's own largest rise from one state to a later one, between the reactants and the products, among the states that it calculated. In r²SCAN+rVV10 it's from the adsorbed complex to the saddle.", "eV": {"r²SCAN+rVV10": 0.46, "CCSD(T) on a cluster": 0.52, "HSE06-D3(BJ)": 0.39, "rev-vdW-DF2": 0.42, "RPBE": 0.85, "ωB97M-V": 0.47}, "agreement": "The slab's 4 methods with dispersion span 0.08 eV, or 17% of r²SCAN+rVV10's value.", "zero_point_term_to_add_eV": {"r²SCAN+rVV10": 0.0}}, {"quantity": "adsorption energy", "definition": "The energy of the adsorbed complex less that of the reactants apart. It's negative where the gas binds, before it reacts. Only places near the reacting sites were searched.", "eV": {"r²SCAN+rVV10": -0.46, "CCSD(T) on a cluster": -0.46, "HSE06-D3(BJ)": -0.64, "rev-vdW-DF2": -0.42, "RPBE": 0.15, "ωB97M-V": -0.58}, "agreement": "The slab's 4 methods with dispersion agree on the sign, and span 0.22 eV, or 48% of r²SCAN+rVV10's value. RPBE, without dispersion, has the opposite sign to r²SCAN+rVV10.", "zero_point_term_to_add_eV": {"r²SCAN+rVV10": 0.03}}, {"quantity": "reaction energy", "definition": "The energy of the path's end less that of the reactants apart. It's negative where the step releases energy. The product is the minimum in which this path ends, and may not be the lowest.", "eV": {"r²SCAN+rVV10": -2.67, "CCSD(T) on a cluster": -2.77, "HSE06-D3(BJ)": -2.86, "rev-vdW-DF2": -2.48, "RPBE": -1.88, "ωB97M-V": -2.8}, "agreement": "The slab's 4 methods with dispersion agree on the sign, and span 0.38 eV, or 14% of r²SCAN+rVV10's value. RPBE, without dispersion, has the same sign as r²SCAN+rVV10.", "zero_point_term_to_add_eV": {"r²SCAN+rVV10": 0.04}}], "rate_constants": {"about": "log₁₀ of rates in s⁻¹ over one saddle at one site, by harmonic transition-state theory. Each takes its method's energies, and r²SCAN+rVV10's quantum vibrations of the atoms that the zero-point terms cover, with those under 50 cm⁻¹ raised to that. The spread is that of the methods with dispersion. It isn't the whole error, since tunnelling, other paths, anharmonic motion and the other atoms' entropy are left out. None is given where a barrier is too low for the theory, or from a molecule that the method binds by under 3kT. They haven't been checked against measurements, and aren't rates of growth or etching.", "tables": [{"of": "From the gas over the saddle. It's for a free site and an ideal gas at 1 Torr, and holds while adsorbed molecules mostly desorb again. None is given where they would mostly fill the site.", "rates": [{"celsius": 400, "log10_per_second": {"r²SCAN+rVV10": 0.9, "CCSD(T) on a cluster": 0.5, "HSE06-D3(BJ)": 2.8, "rev-vdW-DF2": 0.9, "RPBE": -5.5, "ωB97M-V": 1.7}, "spread_in_decades": 2.3}, {"celsius": 600, "log10_per_second": {"r²SCAN+rVV10": 1.1, "CCSD(T) on a cluster": 0.8, "HSE06-D3(BJ)": 2.6, "rev-vdW-DF2": 1.1, "RPBE": -3.8, "ωB97M-V": 1.8}, "spread_in_decades": 1.8}, {"celsius": 800, "log10_per_second": {"r²SCAN+rVV10": 1.3, "CCSD(T) on a cluster": 1.0, "HSE06-D3(BJ)": 2.5, "rev-vdW-DF2": 1.3, "RPBE": -2.7, "ωB97M-V": 1.8}, "spread_in_decades": 1.5}, {"celsius": 1000, "log10_per_second": {"r²SCAN+rVV10": 1.4, "CCSD(T) on a cluster": 1.2, "HSE06-D3(BJ)": 2.4, "rev-vdW-DF2": 1.4, "RPBE": -1.9, "ωB97M-V": 1.9}, "spread_in_decades": 1.2}]}, {"of": "From the adsorbed complex over the saddle. The molecule can desorb instead, so this doesn't rank gases by how readily they react.", "rates": [{"celsius": 400, "log10_per_second": {"r²SCAN+rVV10": 8.7, "CCSD(T) on a cluster": 8.3, "HSE06-D3(BJ)": 9.3, "rev-vdW-DF2": 9.0, "RPBE": null, "ωB97M-V": 8.7}, "spread_in_decades": 1.0}, {"celsius": 600, "log10_per_second": {"r²SCAN+rVV10": 9.6, "CCSD(T) on a cluster": 9.2, "HSE06-D3(BJ)": 10.0, "rev-vdW-DF2": 9.8, "RPBE": null, "ωB97M-V": 9.5}, "spread_in_decades": 0.8}, {"celsius": 800, "log10_per_second": {"r²SCAN+rVV10": 10.1, "CCSD(T) on a cluster": 9.8, "HSE06-D3(BJ)": 10.4, "rev-vdW-DF2": 10.2, "RPBE": null, "ωB97M-V": 10.0}, "spread_in_decades": 0.6}, {"celsius": 1000, "log10_per_second": {"r²SCAN+rVV10": 10.4, "CCSD(T) on a cluster": 10.2, "HSE06-D3(BJ)": 10.7, "rev-vdW-DF2": 10.6, "RPBE": null, "ωB97M-V": 10.4}, "spread_in_decades": 0.5}]}, {"of": "Backwards from the path's end over the saddle.", "rates": [{"celsius": 400, "log10_per_second": {"r²SCAN+rVV10": -8.2, "CCSD(T) on a cluster": -9.3, "HSE06-D3(BJ)": -7.7, "rev-vdW-DF2": -6.7, "RPBE": -8.5, "ωB97M-V": -8.2}, "spread_in_decades": 2.6}, {"celsius": 600, "log10_per_second": {"r²SCAN+rVV10": -3.6, "CCSD(T) on a cluster": -4.4, "HSE06-D3(BJ)": -3.2, "rev-vdW-DF2": -2.4, "RPBE": -3.9, "ωB97M-V": -3.6}, "spread_in_decades": 2.0}, {"celsius": 800, "log10_per_second": {"r²SCAN+rVV10": -0.7, "CCSD(T) on a cluster": -1.4, "HSE06-D3(BJ)": -0.4, "rev-vdW-DF2": 0.2, "RPBE": -0.9, "ωB97M-V": -0.7}, "spread_in_decades": 1.6}, {"celsius": 1000, "log10_per_second": {"r²SCAN+rVV10": 1.3, "CCSD(T) on a cluster": 0.7, "HSE06-D3(BJ)": 1.5, "rev-vdW-DF2": 2.1, "RPBE": 1.1, "ωB97M-V": 1.3}, "spread_in_decades": 1.4}]}]}, "states": {"about": "All of these are r²SCAN+rVV10's, unless a key names another method. An atom's number is its place in the cell, and a bonded neighbour is any atom within about 1.3 times the sum of the covalent radii, which at a saddle can be a mere contact. Energies count from the surface before the step, with any arriving gas far away. An imaginary wavenumber is from DFT's curvature along a direction that the optimiser's model gave, so its size is a lower limit. Stiff vibrations are the harmonic ones above 1300 cm⁻¹, of the atoms around the reacting bonds alone. Bader's charges are left out where their basins were doubtful, and on a slab with covalent bonds between like atoms, where their signs can mislead. Löwdin's are on another scale, and are too positive by the electrons that their orbitals miss, as their mean shows. A slab's gap and edges are those of the whole thin slab at its k-points, surface states and underside included, so they aren't the material's own. Those points omit Γ, so they can overstate even the slab's gap, and serve only to compare states. Where a molecule has no bound empty level, its LUMO is a state of its box. The dipole is the whole cell's, and is positive where its positive end is on top.", "in_order": [{"state": "the surface before the step", "is": "a minimum", "bonded_neighbours_Å": {"Si11": "Si12 2.30, Si27 2.33, Ge23 2.36", "Si12": "Si11 2.30, Si28 2.38, Si24 2.38"}, "loewdin_charges_e": {"Si11": 0.25, "Si12": -0.14, "mean of all atoms": 0.04}, "gap_eV": {"r²SCAN+rVV10": 1.23, "HSE06-D3(BJ)": 1.62}, "band_edges_from_the_vacuum_eV": {"r²SCAN+rVV10": {"highest_filled": -5.16, "lowest_empty": -3.92}, "HSE06-D3(BJ)": {"highest_filled": -5.34, "lowest_empty": -3.72}}, "dipole_e_Å": 0.14}, {"state": "the arriving gas", "is": "a molecule of Si₂H₆", "lengths_Å": {"Si159–Si160": 2.34}, "stiff_vibrations_per_cm": [2209, 2214, 2215, 2216, 2224, 2225], "bonded_neighbours_Å": {"Si159": "H164 1.48, H165 1.48, H166 1.48, Si160 2.34", "Si160": "H163 1.48, H162 1.48, H161 1.48, Si159 2.34"}, "loewdin_charges_e": {"Si159": 0.4, "Si160": 0.4, "mean of all atoms": 0.05}, "homo_lumo_gap_eV": {"r²SCAN+rVV10": 7.19, "HSE06-D3(BJ)": 7.45}}, {"state": "the adsorbed complex", "is": "a minimum off the path, the lowest that was found with the gas whole, which may lie at another site", "energy_eV": -0.46, "lengths_Å": {"Si159–Si160": 2.34, "H164–Si11": 1.78, "Si159–Si11": 2.96}, "stiff_vibrations_per_cm": [1771, 2177, 2191, 2244, 2254, 2258], "bonded_neighbours_Å": {"Si11": "H164 1.78, Si27 2.34, Si12 2.37, Ge23 2.39", "Si159": "H166 1.48, H165 1.49, H164 1.56, Si160 2.34", "Si160": "H161 1.48, H163 1.48, H162 1.49, Si159 2.34", "H164": "Si159 1.56, Si11 1.78"}, "loewdin_charges_e": {"Si11": 0.27, "Si159": 0.49, "Si160": 0.41, "H164": -0.07, "mean of all atoms": 0.04}, "gap_eV": {"r²SCAN+rVV10": 1.6, "HSE06-D3(BJ)": 2.03}, "dipole_e_Å": 0.49, "other_bonds_since_the_reactants": "Si11–H164 formed"}, {"state": "the path's start", "is": "a minimum", "energy_eV": -0.4, "lengths_Å": {"Si159–Si12": 3.15, "Si160–Si11": 4.03, "Si159–Si160": 2.34}, "other_bonds_since_the_reactants": "Si12–H164 formed"}, {"state": "the saddle", "is": "a saddle", "energy_eV": 0.01, "lengths_Å": {"Si159–Si12": 2.83, "Si160–Si11": 3.28, "Si159–Si160": 2.45}, "angles_deg": {"Si160–Si159–Si12": 63, "Si159–Si160–Si11": 111}, "imaginary_wavenumber_per_cm": 124, "stiff_vibrations_per_cm": [2096, 2201, 2226, 2236, 2243, 2277], "bonded_neighbours_Å": {"Si11": "Si27 2.39, Si12 2.41, Ge23 2.44", "Si12": "Si28 2.36, Si24 2.37, Si11 2.41, Si160 2.78, Si159 2.83", "Si159": "H164 1.48, H166 1.48, H165 1.48, Si160 2.45, Si12 2.83", "Si160": "H161 1.47, H162 1.48, H163 1.50, Si159 2.45, Si12 2.78"}, "loewdin_charges_e": {"Si11": -0.16, "Si12": 0.18, "Si159": 0.44, "Si160": 0.45, "mean of all atoms": 0.04}, "gap_eV": {"r²SCAN+rVV10": 1.28, "HSE06-D3(BJ)": 1.71}, "dipole_e_Å": 0.36}, {"state": "the path's end", "is": "a minimum", "energy_eV": -2.67, "lengths_Å": {"Si159–Si12": 2.34, "Si160–Si11": 2.34, "Si159–Si160": 4.1}, "stiff_vibrations_per_cm": [2196, 2198, 2205, 2207, 2211, 2214], "bonded_neighbours_Å": {"Si11": "Si160 2.34, Si27 2.36, Si12 2.41, Ge23 2.40", "Si12": "Si159 2.34, Si28 2.36, Si24 2.36, Si11 2.41", "Si159": "H166 1.49, H164 1.49, H165 1.49, Si12 2.34", "Si160": "H161 1.49, H163 1.49, H162 1.49, Si11 2.34"}, "loewdin_charges_e": {"Si11": 0.04, "Si12": 0.01, "Si159": 0.4, "Si160": 0.4, "mean of all atoms": 0.04}, "gap_eV": {"r²SCAN+rVV10": 1.98, "HSE06-D3(BJ)": 2.44}, "dipole_e_Å": 0.19}]}, "structures": {"about": "Positions in Å of the reacting groups and the atoms that hold them, with the vacuum along +z. The slab is periodic in its plane, so two bonded atoms may be printed a cell apart. The minima and saddles are r²SCAN+rVV10's.", "the path's start": "Si11 8.25 7.73 15.33; Si12 10.53 7.71 14.67; Ge23 7.79 5.84 13.85; Si24 11.42 5.74 13.76; Si27 7.82 9.54 13.82; Si28 11.42 9.66 13.72; Si159 12.02 7.14 17.39; Si160 10.20 6.24 18.54; H161 9.39 7.36 19.07; H162 9.39 5.37 17.66; H163 10.76 5.45 19.66; H164 11.51 7.98 16.20; H165 12.77 8.15 18.17; H166 12.97 6.16 16.79", "the saddle": "Si11 8.18 7.73 15.30; Si12 10.53 7.70 14.75; Ge23 7.79 5.83 13.82; Si24 11.40 5.74 13.75; Si27 7.81 9.55 13.80; Si28 11.40 9.64 13.75; Si159 12.78 7.58 16.46; Si160 10.58 7.44 17.52; H161 9.87 8.71 17.77; H162 9.79 6.20 17.39; H163 11.50 7.23 18.69; H164 13.30 7.85 15.10; H165 13.25 8.67 17.35; H166 13.25 6.24 16.89", "the path's end": "Si11 8.42 7.72 15.02; Si12 10.83 7.70 15.00; Ge23 7.78 5.76 13.78; Si24 11.42 5.77 13.77; Si27 7.80 9.62 13.77; Si28 11.42 9.61 13.76; Si159 11.66 7.74 17.18; Si160 7.55 7.66 17.19; H161 7.66 8.99 17.85; H162 6.12 7.27 17.14; H163 8.29 6.66 18.01; H164 13.12 8.01 17.17; H165 10.97 8.80 17.96; H166 11.42 6.43 17.86"}, "run_times": ["relaxations with the learned potential PET-MAD and D3(BJ) (158 atoms): 43 s on 8 vCPUs (Intel Xeon).", "search for the step's paths with the learned potential PET-MAD and D3(BJ) (166 atoms): 4,531 s on 16 vCPUs (AMD EPYC).", "r²SCAN+rVV10 relaxation in our DFT code, with the learned potential PET-MAD choosing the steps, 4 runs (158 to 166 atoms): 67 to 89 s each on 16 vCPUs (AMD EPYC).", "r²SCAN+rVV10 single point in our DFT code, with a search for lower electronic states, 7 runs (158 to 166 atoms): 98 to 184 s each on 16 vCPUs (AMD EPYC).", "r²SCAN+rVV10 relaxation of a molecule in our DFT code, with the learned potential PET-MAD choosing the steps (8 atoms): 16 s on 8 vCPUs (AMD EPYC).", "r²SCAN+rVV10 single point of a molecule in our DFT code, with a search for lower electronic states (8 atoms): 25 s on 8 vCPUs (AMD EPYC).", "r²SCAN+rVV10 search for saddles and their ends in our DFT code, with the learned potential PET-MAD choosing the steps (166 atoms): 747 s on 16 vCPUs (AMD EPYC).", "rev-vdW-DF2 single point of a molecule in our DFT code, with a search for lower electronic states (8 atoms): 11 s on 8 vCPUs (AMD EPYC).", "RPBE single point of a molecule in our DFT code, with a search for lower electronic states (8 atoms): 6 s on 8 vCPUs (AMD EPYC).", "HSE06-D3(BJ) single point of a molecule in our DFT code, with a search for lower electronic states (8 atoms): 13 s on 8 vCPUs (AMD EPYC).", "ωB97M-V single point of a molecule in our DFT code, with a search for lower electronic states (8 atoms): 54 s on 8 vCPUs (AMD EPYC).", "rev-vdW-DF2 single point in our DFT code, with a search for lower electronic states (158 atoms): 67 s on 16 vCPUs (AMD EPYC).", "RPBE single point in our DFT code, with a search for lower electronic states (158 atoms): 47 s on 16 vCPUs (AMD EPYC).", "HSE06-D3(BJ) single point in our DFT code, with a search for lower electronic states (158 atoms): 25 s on one H200.", "ωB97M-V single point in our DFT code, with a search for lower electronic states (158 atoms): 72 s on one H200.", "rev-vdW-DF2 single points on 3 structures in our DFT code, with a search for lower electronic states (166 atoms): 206 s on 16 vCPUs (AMD EPYC).", "RPBE single points on 3 structures in our DFT code, with a search for lower electronic states (166 atoms): 148 s on 16 vCPUs (AMD EPYC).", "HSE06-D3(BJ) single points on 3 structures in our DFT code, with a search for lower electronic states (166 atoms): 72 s on one H200.", "ωB97M-V single points on 3 structures in our DFT code, with a search for lower electronic states (166 atoms): 208 s on one H200.", "r²SCAN+rVV10 force constants by finite differences in our DFT code, 4 runs (158 to 166 atoms): 369 to 950 s each on 16 vCPUs (AMD EPYC).", "r²SCAN+rVV10 force constants by finite differences in our DFT code (8 atoms): 80 s on 8 vCPUs (AMD EPYC).", "single points of a molecule or a capped cluster in HSE06-D3(BJ), ωB97M-V, r²SCAN+rVV10, in a triple-zeta basis, in our DFT code, 5 runs (8 to 29 atoms): 5 to 40 s each on 8 vCPUs (AMD EPYC).", "CCSD(T) of a molecule or a capped cluster in a triple-zeta basis, with MP2 in a quadruple-zeta one, in our DFT code, 4 runs (21 to 29 atoms): 80 to 308 s each on 32 vCPUs (AMD EPYC).", "CCSD(T) of a molecule or a capped cluster in a triple-zeta basis, with MP2 in a quadruple-zeta one, in our DFT code (8 atoms): 6 s on 8 vCPUs (AMD EPYC)."]}